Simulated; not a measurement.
{"formula": "EuCu3Mn4O12", "space_group": "Im-3", "property": "magnetic ground state among collinear orders", "method": {"name": "r²SCAN+U (U = 3 eV on Cu and 1.7 eV on Mn)", "program": "dft", "known_error": "On oxides and halides with a U in our tests, it told rightly whether a magnet has a net moment or is an antiferromagnet in 158 of 184, missed measured ordered moments by 0.3 μB on average, and gave an order to 10 of 11 that really have none. Its competing phases and elements may have used one too. Put on one zero, their energies agreed within 0.13 meV per atom in nine of ten, but about one magnetic run in fifty ended in another state."}, "notes": ["The moments are spins alone, and a site's is that within a sphere whose radius is about 0.4 of its atom's shortest bond.", "Moments that are too large can reverse the polarisation's sign, as they do in iron.", "r²SCAN puts Eu's filled 4f levels too high, which narrows the gap of a compound of divalent Eu or closes it, and its volume can be 5% too small. It also binds trivalent Eu too weakly, by about 0.6 eV for each Eu atom beyond its usual error, in our test against measurement."], "caution": "Some of these results are doubtful; see the notes after them.", "structure": {"cell": {"a": 7.273}, "sites": [["Eu", "2a", 0, 0, 0], ["Cu", "6b", 0, 0.5, 0.5], ["Mn", "8c", 0.25, 0.25, 0.25], ["O", "24g", 0, 0.1807, 0.3002]], "relaxed_in": "r²SCAN+U (U = 3 eV on Cu and 1.7 eV on Mn)", "starting_structure": "a calculated one from the Materials Project"}, "values": {"magnetic_order": "ferrimagnetic", "kind_of_order_is_decided_in_this_method": false, "net_moment_μB_per_formula_unit": 3.63, "magnetisation_T": 0.22, "site_moments_μB": {"Eu": -6.14, "Cu": -0.67, "Mn": 2.83, "O": -0.08}, "spin_polarisation_at_fermi_level_percent": -22, "list_of_orders": [{"order": "the ground state's order (spins opposed in all of the Cu–Mn pairs at 3.15 Å, none of the Mn–Mn pairs at 3.64 Å and all of the Eu–Mn pairs at 3.15 Å)", "energy_meV_per_magnetic_atom": -47}, {"order": "Cu opposed to Eu and Mn (spins opposed in all of the Cu–Mn pairs at 3.15 Å, none of the Mn–Mn pairs at 3.64 Å and none of the Eu–Mn pairs at 3.15 Å)", "energy_meV_per_magnetic_atom": -44}, {"order": "Cu and Mn opposed to Eu (spins opposed in none of the Cu–Mn pairs at 3.15 Å, none of the Mn–Mn pairs at 3.64 Å and all of the Eu–Mn pairs at 3.15 Å)", "energy_meV_per_magnetic_atom": -2.5}, {"order": "parallel spins", "energy_meV_per_magnetic_atom": 0}, {"order": "spins opposed in half of the Cu–Mn pairs at 3.15 Å, all of the Mn–Mn pairs at 3.64 Å and half of the Eu–Mn pairs at 3.15 Å", "energy_meV_per_magnetic_atom": 26}]}, "ground_state": {"method": "r²SCAN+U", "program": "dft", "energy_above_hull_meV_per_atom": 0}, "notes_on_the_results": {"notes": ["By their coarse meshes of k-points, the list's energies can be several meV off.", "The polarisation is averaged over about 0.1 eV, and is negative since it favours the minority spin.", "Its Eu has a moment of about 6 μB, which marks it as trivalent, or nearly so. The real trivalent ion has no moment in its ground state, since its orbital moment, which is left out here, cancels its spin. r²SCAN+U also puts its one empty majority-spin 4f level at or just above the Fermi level, which closes any real gap or makes it far too narrow.", "The magnetic order is undecided, since the states that were compared may fill their orbitals differently. The values are for the one that ends lowest. Cu and Mn spins are opposed in all of the Cu–Mn pairs at 3.15 Å and in none of the Cu–Cu pairs at 3.64 Å. The pairs of Cu and Mn spins that O bridges at over 140° are Mn–O–Mn at 3.64 Å (142°), all parallel.", "This is the lowest state found from 39 collinear starts. The list's distances and energies, per Eu or Cu or Mn atom, are from rougher runs with fewer k-points, on one structure close to the final one. With the two compared states relaxed and with the full k-points, this state lies 45 meV per Eu or Cu or Mn atom below parallel spins. The list leaves out further states, from +3.7 up.", "Parallel spins weren't found with it split alike, so the difference between the two isn't a coupling of spins alone.", "The electrons with a U may settle in several states, and this is the lowest that a search found in this cell. A run that starts from free atoms' orbitals, with high parallel spins, ends instead in another metallic state. That lies 3 meV per atom above the lowest state that a search of the orbitals finds, with both on a starting guess that a learned potential had relaxed and DFT hadn't.", "The minority spin has a gap of 0.53 eV, with the Fermi level within 0.05 eV of its upper edge.", "The crystal comes out as a metal with its U, which suits insulators: a U favours moments, and an order of charges or orbitals that would open a gap can be missed."]}}